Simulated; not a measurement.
{"formula": "Sr3Cu2Ga7", "space_group": "R-3m", "property": "relaxed structure and formation energy", "method": {"name": "r²SCAN", "program": "dft", "known_error": "On alloys and other crystals with few anions or none in our tests, it missed measured formation enthalpies by 0.05 eV per atom and volumes by 1.5% on average. Its competing phases and elements may have used any of our builds. Put on one zero, their energies agreed within 0.13 meV per atom in nine of ten, but about one magnetic run in fifty ended in another state."}, "notes": ["A learned potential took the relaxation's first steps, and DFT finished it. No distortion of lower symmetry was looked for, except any that an order of spins or orbitals brings, so the crystal may be unstable against one.", "The hull is built from a list of measured and predicted phases of these elements, in the same method. Most of those were relaxed by a learned potential and then loosely by DFT, which in a few left the potential's cell as it was.", "In our tests the cohesive energies of 22 transition metals missed by 0.4 eV per atom on average, and a compound carries its elements' errors in proportion.", "The states at the Fermi level are averaged over about 0.1 eV.", "A label such as Sr1 counts that element's sites, in the structure's order.", "The formation energy is relative to fcc Sr (ferromagnetic in r²SCAN, unlike the real metal; the moments lower that metal by about 8 meV per Sr atom), fcc Cu and α-Ga.", "Our list of phases has no other structure of this formula, so none was compared."], "values": {"formation_energy_eV_per_atom": -0.377, "energy_above_hull_meV_per_atom": 109, "cohesive_energy_eV_per_atom": 3.13, "band_gap_eV": 0.0, "states_at_fermi_level_per_eV_per_atom": 0.37, "unenhanced_sommerfeld_coefficient_mJ_per_K2_per_mol_of_atoms": 0.88, "density_g_per_cm3": 6.04, "volume_Å3_per_atom": 20.12, "magnetic_order": "none", "dimensions_of_bonding": 3, "is_polar": false, "nearest_neighbours_Å": {"Cu–Ga": 2.52, "Ga–Ga": 2.76, "Sr–Cu": 3.27, "Sr–Ga": 3.32}, "neighbours": {"Sr1": "6 Cu at 3.27 Å, 12 Ga at 3.45 Å and 2 Sr at 3.72 Å", "Sr2": "12 Ga (6 at 3.32, 3 at 3.33 and 3 at 3.40 Å) and 4 Sr (3 at 3.50 and 1 at 3.72 Å)", "Cu": "6 Ga (3 at 2.52 and 3 at 2.61 Å), 3 Sr at 3.27 Å and 3 Cu at 3.27 Å", "Ga1": "6 Ga at 2.90 Å and 6 Sr at 3.33 Å [icosahedron]", "Ga2": "2 Cu at 2.52 and 2.61 Å, 5 Ga (2 at 2.76 and 3 at 2.90 Å) and 5 Sr (2 at 3.32, 1 at 3.40 and 2 at 3.45 Å)"}, "lowest_mixture_of_other_formulas": [{"formula": "SrGa2", "space_group": "P6/mmm", "share_of_atoms": 0.5, "formation_energy_eV_per_atom": -0.602, "structure_is_from": "the Materials Project"}, {"formula": "SrCu2Ga3", "space_group": "Cmcm", "share_of_atoms": 0.5, "formation_energy_eV_per_atom": -0.37, "structure_is_from": "OQMD"}], "energy_above_that_mixture_meV_per_atom": 109}, "structure": {"cell": {"a": 5.661, "c": 26.089}, "sites": [["Sr", "3a", 0, 0, 0], ["Sr", "6c", 0, 0, 0.1425], ["Cu", "6c", 0, 0, 0.3369], ["Ga", "3b", 0, 0, 0.5], ["Ga", "18h", 0.1625, 0.8375, 0.2575]], "relaxed_in": "r²SCAN", "before_relaxation": {"source": "a calculated one from the Alexandria database", "space_group": "R-3m", "cell": {"a": 5.714, "c": 26.517}, "sites": [["Sr", "3a", 0, 0, 0], ["Sr", "6c", 0, 0, 0.1419], ["Cu", "6c", 0, 0, 0.3366], ["Ga", "3b", 0, 0, 0.5], ["Ga", "18h", 0.1626, 0.8374, 0.2569]]}}, "notes_on_the_results": {"notes": ["No moments survive from a start with parallel spins."]}, "run_times": {"relaxation_and_ground_state": ["The learned potential PET-MAD, first guess at the structure, which DFT may not use (12 atoms): 9 s on 4 vCPUs (AMD EPYC).", "r²SCAN single point, 4 runs (12 atoms): from 7 s (49 k-points, spin-polarised) to 15 s (196 k-points, spin-polarised, light settings) on 4 vCPUs (AMD EPYC), summing to 46 s.", "r²SCAN relaxation, 2 runs (12 atoms, 4 steps): 10 s (196 k-points) and 10 s (392 k-points) on 16 vCPUs (AMD EPYC).", "r²SCAN single point with band energies (12 atoms, 196 k-points, bands at 98 k-points): 11 s on 16 vCPUs (AMD EPYC).", "Together these used 12 vCPU-minutes."]}}